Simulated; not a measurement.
{"formula": "Sr2AgGe2Si", "space_group": "Fmmm", "property": "Bader charges", "method": {"name": "r²SCAN, with Bader's analysis of the density", "program": "our DFT code", "known_error": "In our tests on over 100 crystals, our DFT code's and VASP's mean charges of an element differed by 0.01 e in the median, and by about 0.3 e at most, in perchlorates, where our DFT code's match a calculation with all the electrons."}, "notes": ["A Bader charge is not an oxidation state: in a salt it's usually smaller, and in an alloy it also counts how the atoms share the space.", "Our own script averages the atoms' charges, and gives any maximum of the density on a bond between two like atoms of a non-metal or metalloid to those atoms.", "Electrons between the atoms, as in an electride, count as an atom's unless the density has a maximum there."], "values": {"mean_charges_e": {"Sr": 1.4, "Ag": -0.61, "Ge": -0.82, "Si": -0.55}, "mean_basin_volumes_Å3": {"Sr": 20.0, "Ag": 26.6, "Ge": 28.0, "Si": 26.2}}, "structure": {"cell": {"a": 8.608, "b": 9.27, "c": 14.909}, "sites": [["Sr", "8f", 0.25, 0.25, 0.25], ["Sr", "8h", 0, 0.2482, 0], ["Ag", "8i", 0, 0, 0.329], ["Ge", "16n", 0.2443, 0, 0.0829], ["Si", "8i", 0, 0, 0.1627]], "relaxed_in": "r²SCAN", "starting_structure": "a calculated one from the Open Quantum Materials Database"}, "ground_state": {"method": "r²SCAN", "program": "our DFT code", "energy_above_hull_meV_per_atom": 3, "magnetic_order": "none"}, "run_times": {"this_property": ["Our DFT code, r²SCAN single point with Bader charges (12 atoms, 288 k-points): 40 s on 4 vCPUs (AMD EPYC)."]}}